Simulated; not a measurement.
{"step": "AlF* → Al* + F*", "face": "Al₃Ta(110)", "about": "Part of a network of reactions for the thermal atomic layer deposition of Al3Ta on itself. The slab was cut from the crystal at rev-vdW-DF2's lattice (a = 3.846, c = 8.550 Å), and is 8.1 Å thick, with its lowest 57% of atoms held and Al outermost. In rev-vdW-DF2 it had the lowest surface energy of 23 endings of 9 low-index faces that aren't polar, each in its smallest cell, at chemical potentials midway between those of the film's equilibria with its two neighbouring solids. In rev-vdW-DF2's tests of this slab with Cl, CO and an adatom, a finer k-mesh than the energies' moved an energy of adsorption by up to 0.01 eV (0.7%), a wider cell (where the site was the same) by 0.01 eV (0.6%), and more held layers by 0.04 eV (2.3%), where the percentages are of those energies' mean size.", "method": "Plane-wave PAW DFT in our DFT code. rev-vdW-DF2 made the structures and vibrations, from starts that learned potentials proposed, and r²SCAN+rVV10, optB88-vdW and RPBE are single points on those structures. optB88-vdW is close kin to rev-vdW-DF2, so their agreement shows little, and RPBE has no dispersion, so it binds large fragments too weakly. A star marks what is adsorbed. Each fragment is alone in its cell on a clean face, where a film that grows is crowded and rough. Energies are electronic, with no zero-point energy unless they say so. The slab is Al66Ta18, with its lowest 48 atoms held, in a cell of 1.40 nm² by 22.5 Å, with a dipole correction. Its k-mesh is 2×2 shifted for structures and 3×3 for energies, which are extrapolated from a Gaussian smearing of 0.2 eV. Each energy had a search for lower electronic states. rev-vdW-DF2's also tested for a magnet, and the other methods have spin only where it found one. Wavenumbers are with the slab held still, so by the reduced mass the stretch of a bond to one of its atoms is too low, by up to about half where that atom is much the lighter. Reactants and products are each at their lowest found, and apart, from runs that aren't among those timed here. Free molecules and solids were relaxed in rev-vdW-DF2 too, in cells and meshes of their own, and each method has one cutoff for them and the slab. Atoms count as bonded within 1.22 times the sum of their covalent radii plus 0.1 Å, and hollows of different stacking aren't told apart.", "search": "The learned potential PET-MAD began 18 scans and 40 guesses with the bonds half made, and refined the lowest, which it also tried at 24 other places. Another learned potential climbed from 32 copies of the lowest tops. DFT tried 3 of the lowest paths, and a lower one may exist. Moves between sites and conformers are taken to be faster than the step. One calculator jumped between all these structures, which is the likely cause of any warning on its trajectory's energy.", "known_errors": ["Against 15 barriers of small molecules on Ru, Rh, Ir and NiAl, derived from measurements (three are those of functionals that match molecular beams, one of them RPBE), the mean absolute error was 0.41 eV (46% of the mean size) in rev-vdW-DF2, 0.50 (55%) in r²SCAN+rVV10, 0.35 (39%) in optB88-vdW and 0.16 (18%) in RPBE. On average rev-vdW-DF2 put the 7 from the gas 0.56 eV (77%) too low, the 5 splittings on the surface 0.29 eV (31%) too low and the 3 recombinations 0.28 eV (22%) too high. In rev-vdW-DF2, 29 differences between them of over 0.2 eV (0.87 on average) were 58% off, and 86% had the right sign. So rev-vdW-DF2 missed our pass mark (0.2 eV and 25%, with differences under 50% off and 85% right in sign). RPBE met it. Trends between faces are barely tested. No measured case had a halogen, a precursor or a large ligand, or was on Mo or a silicide.", "In all 26 whole reactions that were checked against tabulated enthalpies (of metal halides, carbonyls and RuO₄), all four methods put the way from the gaseous precursor to the film too far uphill, by a mean 1.6 to 1.9 eV a molecule (47% to 57% of the mean size). Their spread doesn't show this error, and how it's shared among the steps is unknown.", "A random 162 steps were searched again on PET-MAD alone, about three times as hard and from another seed. In rev-vdW-DF2 its top was over 0.1 eV lower (about 14% of a typical barrier) in 24, and that much higher in 11. Only 10 of the lower ones were converged saddles that lead to the products, and those were at most 0.5 eV lower.", "As a test of the program alone, VASP made r²SCAN+rVV10 single points on the same structures for 1099 steps of smaller fragments without spin. Its barriers differed from our DFT code's by a mean 0.004 eV (0.6% of their mean size), and by at most 0.03."], "outcome": "The top is a saddle that was converged on DFT's forces, with a negative curvature along its mode. DFT relaxations from its two sides gave the structures before and after it. Those could stop at 0.05 eV/Å, so either may be a shelf and no true minimum.", "top_above_the_reactants_eV": {"rev-vdW-DF2": 0.05, "r²SCAN+rVV10": 0.16, "optB88-vdW": 0.03, "RPBE": 0.2, "range": "0.17 eV, 155% of their mean size (0.13 eV without RPBE)"}, "top_above_the_free_molecule_eV": {"rev-vdW-DF2": -1.22, "r²SCAN+rVV10": -1.49, "optB88-vdW": -1.16, "RPBE": -0.97, "range": "0.52 eV, 43% of their mean size (0.33 eV without RPBE)", "signs": "agree"}, "reaction_energy_eV": {"rev-vdW-DF2": -0.22, "r²SCAN+rVV10": -0.21, "optB88-vdW": -0.23, "RPBE": -0.07, "range": "0.16 eV, 88% of their mean size (0.02 eV without RPBE)", "signs": "agree"}, "rates": {"about": "By transition-state theory, at kT/h over the highest in free energy of the top and the two sides, with no tunnelling, diffusion or count of equivalent paths. Where two fragments meet, a constant is per site, and is to be multiplied by both coverages. The adsorbate's atoms vibrate harmonically on a rigid slab, with imaginary modes and those under 50 cm⁻¹ raised to that, which understates the entropy of what is loosely bound.", "°C": [200, 300, 400], "forward": {"rev-vdW-DF2_zero_point_change_to_the_top_eV": -0.02, "rev-vdW-DF2_prefactor_over_the_top_at_300_°C_per_s": "1.0e+12", "log10_rate_constant_per_s": {"rev-vdW-DF2": [11.6, 11.7, 11.8], "r²SCAN+rVV10": [10.4, 10.7, 10.9], "optB88-vdW": [11.9, 11.9, 11.9], "RPBE": [10.0, 10.4, 10.6], "range": [1.9, 1.5, 1.3], "range_without_RPBE": [1.5, 1.2, 1.0]}}, "backward": {"rev-vdW-DF2_zero_point_change_to_the_top_eV": -0.01, "rev-vdW-DF2_prefactor_over_the_top_at_300_°C_per_s": "5.7e+12", "log10_rate_constant_per_s": {"rev-vdW-DF2": [9.9, 10.4, 10.8], "r²SCAN+rVV10": [8.8, 9.5, 10.0], "optB88-vdW": [10.1, 10.6, 10.9], "RPBE": [9.9, 10.4, 10.8], "range": [1.3, 1.1, 0.9], "range_without_RPBE": [1.3, 1.1, 0.9]}}, "from_the_gas": {"about": "Of an ideal gas that is trapped at every collision, and then either leaves or takes this step, on 15 sites a nm².", "collisions_per_site_and_s_at_10_Pa": [12000.0, 11000.0, 10000.0], "log10_chance_per_collision": {"rev-vdW-DF2": [0.0, 0.0, 0.0], "r²SCAN+rVV10": [0.0, 0.0, 0.0], "optB88-vdW": [0.0, 0.0, 0.0], "RPBE": [0.0, 0.0, 0.0], "range": [0.0, 0.0, 0.0], "range_without_RPBE": [0.0, 0.0, 0.0]}}}, "in_rev-vdW-DF2": {"apart": {"AlF*": "Al to 5 Al", "Al*": "Al to 5 Al", "F*": "F to 2 Al"}, "along_the_path": {"before": {"eV_against_the_top_on_the_structures_mesh": -0.07, "parting_Al1–F2_Å": 1.93, "bonded": "Al to 5 Al; F to 1 Al"}, "top": {"eV_against_the_top_on_the_structures_mesh": 0.0, "parting_Al1–F2_Å": 2.45, "bonded": "Al to 5 Al; F to 1 Al"}, "after": {"eV_against_the_top_on_the_structures_mesh": -0.33, "parting_Al1–F2_Å": 3.74, "bonded": "Al to 5 Al; F to 2 Al"}}, "at_the_top": {"bonds_to_the_slab_Å": {"Al1–Al(s)": [2.73, 2.82, 2.88, 2.92, 2.95], "F2–Al(s)": [1.75]}, "bader_charge_e": -0.66, "bader_charges_e": {"Al1": 0.28, "F2": -0.95}, "work_function_eV": {"clean": 4.01, "with_it": 4.33}, "largest_move_of_a_slab_atom_Å": 0.22, "wavenumbers_cm-1": "109i 94 118 161 196 474", "structure_Å": "Al1 0.00 0.00 1.51; F2 -1.57 -1.83 1.93; Al(s) -0.08 0.02 -1.22; Al(s) -1.45 -2.13 0.21; Al(s) 1.27 2.17 0.03; Al(s) 1.27 -2.06 0.06; Al(s) -1.41 2.15 0.07"}}, "notes": ["No barrier was sought between the gas and its adsorbed state."], "run_times": ["a search for a fragment's poses with the learned potential PET-MAD (86 atoms): 171 s on 16 vCPUs (Intel Xeon).", "a search for a step's saddles with the learned potential PET-MAD (86 atoms): 447 s on 16 vCPUs (AMD EPYC).", "rev-vdW-DF2 search for a saddle and its ends in our DFT code, with the learned potential PET-MAD choosing the steps, 2 runs (86 atoms): 274 to 382 s each on 16 vCPUs (AMD EPYC).", "rev-vdW-DF2 relaxation of a slab in our DFT code (84 atoms): 35 s on 16 vCPUs (AMD EPYC).", "rev-vdW-DF2 single point on a slab in our DFT code, with a search for lower electronic states, 3 runs (84 to 86 atoms): 15 to 180 s each on 16 vCPUs (AMD EPYC).", "r²SCAN+rVV10 single point on a slab in our DFT code, with a search for lower electronic states, 2 runs (84 to 86 atoms): 89 to 104 s each on 16 vCPUs (AMD EPYC).", "optB88-vdW single point on a slab in our DFT code, with a search for lower electronic states, 2 runs (84 to 86 atoms): 43 to 179 s each on 16 vCPUs (AMD EPYC, Intel Xeon).", "RPBE single point on a slab in our DFT code, with a search for lower electronic states, 2 runs (84 to 86 atoms): 25 to 34 s each on 16 vCPUs (AMD EPYC).", "searches for saddles and their ends with a learned potential, and not DFT (86 atoms): 16 s on one shared H100.", "rev-vdW-DF2 force constants of an adsorbate by finite differences in our DFT code (86 atoms): 134 s on 16 vCPUs (AMD EPYC)."]}